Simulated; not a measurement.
{"material": "amorphous SiO₂/largely crystalline HfO₂ with an oxide layer of 75% Sr and 25% Nd", "family": "dipole layers between amorphous silica and largely crystalline hafnia", "design": {"dopant": "Nd", "codopant": "Sr", "share": 75}, "added_cations_1e14_per_cm2": {"Nd": 1.81, "Sr": 5.44}, "method": "Learned potentials made this structure. NEP89 quenched the two films, and PET-MAD relaxed them, and then, with every mass set to 25 u, melted the middle of the stack at 5000 K, held it at 3200 K for 4.5 ps, cooled it to 1400 K in 9 ps and then to 100 K, and relaxed it. r²SCAN in our DFT code at 500 eV (PAW, Γ point, dipole correction) then relaxed it for up to 12 steps, towards 0.12 eV/Å. Atoms tagged 0 stayed where the potentials put them, and those tagged 2 moved as one body. The undoped stacks' and crystalline oxides' values were calculated beforehand in our DFT code, with the same PAW files. A threshold shift is the vacuum step of a blank, which is the same stack with a layer of HfO₂, less this stack's. The learned potential is poor for open 4f shells, so it melted La in place of Nd, and only the DFT relaxation tells the two apart. There Nd is trivalent, with its 4f electrons held in the core, so their levels are left out of the gap.", "check_against_measurements": "This method missed its check: for six elements, differences between mean shifts were 0.32 V off, where 0.25 was allowed and predicting no change gives 0.44. That supports a large change's direction, and not its size. The other quantities are unchecked. No measured shift was compared for Nd. Measured with Sr alone, in other stacks: the most negative of five caps of unknown dose (Kirsch et al., Applied Physics Letters, 2008), whose shifts were 0.25 to 0.6 V in size (Sivasubramani et al., VLSI Symposium 2007).", "limits": "There is no silicon channel, gate metal or fixed charge, and the layer was put at the interface by hand. The potentials have no explicit long-range electrostatics. PET-MAD's energies favour large dipoles more than r²SCAN's do, so it probably exaggerates differences between layers. The slab's free faces can set its gap. The melt's height is fixed by an assumed volume for each oxide, which the added thickness mostly repeats.", "note": "This is one small glass. Its step scatters from glass to glass by 0.6 to 1.2 V, depending on the layer, so only the mean of many is a prediction. A state's shares are as our DFT code divides it among the atoms, and another division would give other shares.", "caution": "Some of these results are doubtful; see the notes after them.", "zero_of_the_shifts": "The blank only adds HfO₂ to HfO₂, which should shift nothing, yet its vacuum step lies 0.26 ± 0.05 V from that of the stack with no layer, for an unknown cause. So the zero of these shifts is unsure by about that much, and those from the blank were mostly more negative than the measured ones.", "threshold_shift_of_all_cells_V": {"mean": -0.955, "standard_error": 0.083, "cells": 128, "mean_from_the_stack_with_no_layer": -0.69}, "r2SCAN": {"vacuum_step_hafnia_less_silica_eV": -0.485, "slab_gap_eV": 3.501, "highest_filled_state_shares": {"O": 0.94, "Si": 0.05, "Hf": 0.01, "Sr": 0.01, "Nd": 0.0}, "lowest_empty_state_shares": {"O": 0.41, "Si": 0.0, "Hf": 0.59, "Sr": 0.0, "Nd": 0.0}, "threshold_shift_V": -1.337, "largest_force_left_eV_per_angstrom": 0.693, "dopants": {"Nd": {"effective_coordination_number": 5.31, "oxygen_bond_angstrom": 2.428, "share_of_its_oxygens_on_Si": 0.54, "share_of_its_oxygens_on_Hf": 0.54}, "Sr": {"effective_coordination_number": 5.41, "oxygen_bond_angstrom": 2.542, "share_of_its_oxygens_on_Si": 0.63, "share_of_its_oxygens_on_Hf": 0.57}}, "Si_O_Si_bridges": 40, "oxygens_on_one_Si": 16, "O_O_bonds": 0}, "structure_from_the_learned_potentials": {"cell_angstrom": [10.5, 10.5, 29.0], "elements": "O O Si O O O O O O Si Si Si Si O O Si O Si O O O Si Si O O Si O O Si O O O O Si O Si Si O O Si O O O O O O O O Si O O O Si O O O O Si Si Si Si O Si Si O O O O O Si O O Hf O O Hf O Hf Hf O O O Hf Hf O O Hf O Hf O Hf O O O Hf O Hf O O O O O Hf O O O O O O O O O O O O O O O O Hf O O Hf Hf O O O Hf O O Hf Hf O O O Hf O O Hf Hf O Hf Hf Hf O Sr O O O O Sr Nd Sr Sr O Nd O Sr Sr O O", "tags": "11001001010010001110111011101010100111100110100101100101011000010011101021212121212121112222221211111221222211121111211111121122221122221221212211111111111111111", "positions_angstrom": [[1.603, 1.847, 14.298], [4.3, 8.474, 9.924], [0.344, 5.976, 6.246], [9.718, 9.804, 5.434], [6.013, 2.874, 13.738], [4.152, 6.838, 7.933], [7.251, 0.693, 5.319], [7.81, 7.32, 11.272], [0.529, 8.757, 7.553], [6.756, 10.163, 11.378], [0.458, 9.596, 8.925], [3.5, 6.407, 6.506], [9.439, 7.806, 14.427], [6.832, 5.11, 6.796], [0.654, 3.058, 7.978], [5.507, 4.121, 6.664], [6.878, 10.328, 9.775], [9.19, 8.447, 11.381], [7.964, 5.626, 9.197], [6.113, 8.684, 7.938], [1.819, 2.051, 10.42], [4.732, 3.548, 9.734], [8.643, 6.066, 10.613], [4.323, 5.068, 6.049], [8.246, 9.748, 11.929], [4.311, 9.155, 15.821], [5.848, 3.55, 11.009], [5.189, 3.599, 8.172], [0.632, 2.108, 9.319], [5.562, 2.706, 5.792], [9.203, 6.22, 14.401], [8.28, 10.356, 7.522], [9.638, 1.317, 15.031], [6.818, 10.139, 8.205], [4.544, 0.043, 5.402], [3.242, 1.495, 10.974], [5.609, 2.476, 12.232], [5.665, 9.262, 12.039], [9.78, 9.318, 10.035], [5.759, 1.071, 5.956], [3.595, 9.379, 7.553], [3.08, 10.435, 11.308], [8.303, 8.711, 15.127], [9.48, 6.137, 7.176], [2.781, 7.684, 11.807], [8.721, 3.647, 7.526], [3.735, 7.748, 5.544], [1.757, 8.923, 9.693], [0.486, 8.895, 5.919], [8.735, 4.719, 11.552], [10.023, 6.913, 10.602], [1.92, 6.02, 6.724], [4.563, 8.34, 8.357], [3.726, 4.708, 10.095], [1.916, 9.595, 5.474], [4.254, 1.953, 9.805], [0.292, 7.362, 5.35], [2.954, 8.913, 10.802], [0.079, 2.362, 14.263], [8.717, 0.44, 6.05], [3.476, 9.358, 5.924], [0.119, 4.393, 5.767], [10.071, 3.192, 6.761], [10.074, 3.703, 11.607], [9.642, 1.796, 6.049], [0.574, 0.648, 8.549], [3.968, 2.131, 12.32], [9.97, 2.791, 10.236], [0.868, 4.591, 11.864], [8.234, 5.179, 7.663], [6.57, 1.194, 11.956], [5.866, 0.78, 7.552], [6.656, 5.904, 22.155], [0.693, 3.72, 19.115], [4.907, 7.017, 21.864], [10.403, 7.334, 17.503], [6.655, 4.531, 23.627], [5.01, 7.177, 18.89], [1.409, 3.24, 23.255], [7.282, 0.349, 16.953], [3.158, 4.531, 23.626], [6.328, 0.904, 20.084], [8.408, 8.49, 23.251], [1.407, 1.872, 19.493], [1.41, 9.746, 21.668], [1.339, 8.553, 18.116], [0.227, 3.506, 17.08], [3.724, 8.6, 19.652], [3.156, 5.904, 22.152], [3.157, 9.781, 23.627], [10.157, 0.657, 22.151], [10.157, 4.534, 23.627], [3.158, 2.09, 23.681], [6.658, 7.34, 23.68], [1.764, 8.199, 20.011], [1.409, 4.495, 21.671], [7.054, 8.983, 16.822], [10.342, 0.857, 20.105], [0.21, 7.927, 15.52], [8.869, 8.692, 17.956], [9.94, 8.246, 12.902], [8.406, 4.495, 21.672], [8.408, 3.24, 23.254], [2.829, 6.341, 19.952], [10.157, 2.092, 23.679], [3.156, 7.34, 23.677], [4.907, 1.769, 21.864], [10.157, 7.343, 23.678], [8.792, 6.212, 18.348], [3.546, 4.76, 14.823], [2.396, 3.436, 17.011], [8.406, 9.745, 21.667], [10.304, 7.451, 19.962], [4.701, 1.504, 18.186], [3.115, 0.672, 20.053], [4.173, 5.679, 17.777], [8.407, 7.02, 21.863], [6.109, 6.044, 14.073], [6.616, 6.283, 19.893], [5.039, 2.619, 19.782], [6.335, 6.871, 17.245], [6.592, 3.593, 19.181], [7.263, 4.932, 17.912], [6.657, 0.654, 22.154], [3.174, 3.342, 19.726], [6.519, 8.783, 19.184], [10.156, 9.783, 23.62], [1.408, 8.49, 23.251], [4.907, 9.742, 21.67], [1.409, 1.772, 21.864], [8.245, 7.687, 19.655], [2.481, 4.8, 18.541], [4.908, 4.493, 21.669], [6.658, 2.09, 23.68], [6.658, 9.781, 23.626], [4.908, 8.488, 23.253], [0.571, 1.574, 17.659], [8.407, 1.771, 21.863], [3.157, 0.654, 22.155], [4.901, 5.92, 15.64], [1.407, 7.02, 21.862], [4.876, 10.249, 19.189], [10.156, 5.906, 22.155], [4.908, 3.239, 23.253], [3.766, 7.657, 15.465], [1.826, 6.042, 10.129], [5.783, 9.343, 15.179], [4.824, 9.035, 17.445], [0.903, 5.598, 17.324], [3.335, 10.414, 15.66], [0.946, 10.332, 15.953], [3.646, 2.46, 15.289], [5.29, 7.001, 12.001], [8.351, 1.497, 18.722], [6.301, 4.432, 16.226], [7.741, 4.484, 14.319], [0.07, 3.825, 15.043], [1.418, 5.798, 14.093], [7.502, 0.432, 14.287], [8.742, 3.679, 17.322], [9.758, 2.707, 12.863]]}, "structure_after_r2SCAN": {"cell_angstrom": [10.5, 10.5, 29.0], "elements": "O O Si O O O O O O Si Si Si Si O O Si O Si O O O Si Si O O Si O O Si O O O O Si O Si Si O O Si O O O O O O O O Si O O O Si O O O O Si Si Si Si O Si Si O O O O O Si O O Hf O O Hf O Hf Hf O O O Hf Hf O O Hf O Hf O Hf O O O Hf O Hf O O O O O Hf O O O O O O O O O O O O O O O O Hf O O Hf Hf O O O Hf O O Hf Hf O O O Hf O O Hf Hf O Hf Hf Hf O Sr O O O O Sr Nd Sr Sr O Nd O Sr Sr O O", "tags": "11001001010010001110111011101010100111100110100101100101011000010011101021212121212121112222221211111221222211121111211111121122221122221221212211111111111111111", "positions_angstrom": [[1.739, 2.14, 13.95], [4.202, 8.457, 9.89], [0.344, 5.976, 6.246], [9.718, 9.804, 5.434], [6.248, 3.071, 13.582], [4.152, 6.838, 7.933], [7.251, 0.693, 5.319], [7.94, 7.432, 11.056], [0.529, 8.757, 7.553], [6.654, 10.122, 11.369], [0.458, 9.596, 8.925], [3.5, 6.407, 6.506], [9.632, 8.191, 14.23], [6.832, 5.11, 6.796], [0.654, 3.058, 7.978], [5.507, 4.121, 6.664], [6.861, 10.363, 9.77], [9.101, 8.625, 11.287], [7.865, 5.63, 9.158], [6.113, 8.684, 7.938], [1.73, 2.014, 10.483], [4.758, 3.603, 9.725], [8.753, 6.148, 10.429], [4.323, 5.068, 6.049], [8.191, 9.858, 11.915], [4.624, 9.474, 15.124], [5.987, 3.494, 10.863], [5.189, 3.599, 8.172], [0.608, 2.097, 9.313], [5.562, 2.706, 5.792], [9.207, 6.75, 14.75], [8.28, 10.356, 7.522], [9.892, 2.174, 15.174], [6.818, 10.139, 8.205], [4.544, 0.043, 5.402], [3.209, 1.585, 11.028], [5.688, 2.558, 12.163], [5.622, 9.061, 11.832], [9.716, 9.358, 9.954], [5.759, 1.071, 5.956], [3.595, 9.379, 7.553], [3.155, 10.506, 11.353], [8.721, 9.396, 14.77], [9.48, 6.137, 7.176], [2.741, 7.715, 11.812], [8.721, 3.647, 7.526], [3.735, 7.748, 5.544], [1.732, 9.022, 9.764], [0.486, 8.895, 5.919], [8.775, 4.856, 11.477], [10.153, 6.802, 10.171], [1.92, 6.02, 6.724], [4.563, 8.34, 8.357], [3.942, 4.886, 10.166], [1.916, 9.595, 5.474], [4.123, 2.076, 9.795], [0.292, 7.362, 5.35], [2.955, 8.976, 10.854], [0.302, 2.841, 13.973], [8.717, 0.44, 6.05], [3.476, 9.358, 5.924], [0.119, 4.393, 5.767], [10.071, 3.192, 6.761], [10.052, 3.772, 11.396], [9.642, 1.796, 6.049], [0.574, 0.648, 8.549], [4.033, 2.299, 12.295], [9.854, 2.734, 10.133], [0.912, 4.553, 11.512], [8.234, 5.179, 7.663], [6.41, 1.119, 11.978], [5.866, 0.78, 7.552], [6.905, 6.356, 21.566], [0.866, 4.137, 18.514], [5.156, 7.47, 21.274], [10.573, 7.704, 17.031], [6.904, 4.983, 23.038], [5.154, 7.662, 18.387], [1.658, 3.692, 22.666], [7.11, 0.656, 16.783], [3.407, 4.984, 23.036], [6.507, 1.367, 19.462], [8.656, 8.943, 22.661], [1.697, 2.357, 18.984], [1.659, 10.198, 21.079], [1.578, 8.942, 17.529], [0.444, 3.809, 16.516], [3.954, 9.23, 19.007], [3.405, 6.356, 21.563], [3.406, 10.233, 23.038], [10.406, 1.11, 21.562], [10.406, 4.986, 23.038], [3.406, 2.542, 23.092], [6.906, 7.792, 23.09], [2.035, 8.687, 19.413], [1.658, 4.947, 21.082], [7.269, 9.282, 16.333], [10.578, 1.324, 19.528], [0.549, 8.359, 15.057], [9.069, 9.112, 17.442], [10.009, 8.252, 12.616], [8.654, 4.948, 21.083], [8.656, 3.692, 22.665], [3.153, 6.882, 19.366], [10.406, 2.544, 23.09], [3.405, 7.792, 23.088], [5.156, 2.221, 21.275], [10.406, 7.795, 23.089], [9.029, 6.635, 17.999], [3.935, 5.088, 14.238], [2.613, 3.994, 16.418], [8.654, 10.197, 21.078], [10.563, 7.958, 19.399], [4.844, 2.103, 17.446], [3.503, 1.274, 19.46], [4.334, 6.209, 17.186], [8.656, 7.472, 21.274], [6.514, 6.301, 13.651], [6.821, 6.726, 19.364], [5.175, 3.062, 19.208], [6.599, 7.273, 16.766], [6.803, 4.003, 18.715], [7.493, 5.399, 17.522], [6.906, 1.107, 21.565], [3.37, 3.899, 19.151], [6.698, 9.19, 18.629], [10.405, 10.236, 23.031], [1.657, 8.943, 22.662], [5.156, 10.194, 21.08], [1.658, 2.224, 21.275], [8.447, 8.173, 19.169], [2.653, 5.316, 17.938], [5.157, 4.945, 21.08], [6.907, 2.542, 23.091], [6.907, 10.234, 23.036], [5.156, 8.94, 22.664], [1.118, 1.944, 17.158], [8.656, 2.223, 21.274], [3.406, 1.107, 21.566], [5.214, 6.248, 15.139], [1.656, 7.472, 21.273], [5.221, 10.782, 18.313], [10.405, 6.358, 21.566], [5.157, 3.691, 22.664], [4.094, 7.984, 14.725], [1.902, 6.085, 9.935], [6.147, 9.717, 14.619], [5.008, 9.296, 16.78], [1.078, 6.018, 16.783], [3.662, 10.757, 15.03], [1.293, 10.683, 15.534], [3.894, 2.784, 14.987], [5.3, 6.76, 11.638], [8.545, 1.975, 18.24], [6.496, 4.793, 15.87], [8.089, 4.834, 14.166], [0.379, 4.412, 14.47], [1.892, 6.371, 13.815], [7.822, 1.017, 14.077], [8.966, 4.201, 16.785], [9.726, 2.815, 12.712]]}, "notes_on_the_results": {"known_limit": "Where our DFT code holds a lanthanide's 4f shell in the core, it uses pslibrary's PAW files with an added f projector. That projector was set by agreement with VASP, so a repeat in VASP isn't wholly independent. "}, "run_times": ["melt and quench of 2 cells with the learned potential PET-MAD, 64 runs (161 atoms): 1,930 to 5,712 s each on 4 vCPUs (AMD EPYC, Intel Xeon).", "r²SCAN relaxation in our DFT code, 128 runs (161 atoms): 146 to 1,354 s each on 16 vCPUs (AMD EPYC, Intel Xeon).", "HSE06 single point in our DFT code, 4 runs (161 atoms): 535 to 1,103 s each on 16 vCPUs (AMD EPYC, Intel Xeon)."]}